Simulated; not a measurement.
{"material": "amorphous Si₁₇Sb₁₄Te₆₉", "family": "chalcogenide glasses", "design": {"Ge": 0, "As": 0, "Sb": 14, "Si": 17, "Ga": 0, "chalcogens": {"Te": 100}}, "nominal_atomic_percent": {"Si": 17, "Sb": 14, "Te": 69.0}, "method": "One small cell of this glass, which a learned potential quenched from the melt. r²SCAN-D3 in the DFT code relaxed the atoms without spin, in a cell whose volume the potential had set, and HSE06 was run on the result. A gap lies between a cell's highest filled and lowest empty levels at Γ. The gap without tail states leaves about four orbitals per hundred atoms out of each band. The formation energy is from the elements' crystals, with no correction. The quench is many orders of magnitude faster than any real melt's, and the glass has no hydrogen or pores, so a deposited film may be denser or lighter. This composition may crystallise or unmix when it is really melted. In tests r²SCAN-D3 lowered the potential's resting cells by 20 to 75 meV/atom, so the potential's structures are approximate. No glass with Sb and without Ge was compared with measurements. In such selenides this potential has given Sb four Se at 2.72 Å, where measured Ge–Ga–Sb–Se glasses have three at 2.58 Å, so this network may be its artefact.", "check_against_measurements": "None of these values has been checked against measurements.", "atoms_in_the_cell": {"Sb": 10, "Si": 13, "Te": 53}, "shows_crystalline_order": false, "formation_energy_ev_per_atom": 0.003, "r2scan_gap_ev": 0.432, "r2scan_gap_without_tail_states_ev": 1.211, "hse06_gap_ev": 0.646, "hse06_gap_without_tail_states_ev": 1.572, "relaxation": {"converged": true, "steps": 23, "energy_change_ev": -2.54, "largest_force_left_ev_per_angstrom": 0.019}, "structure_from_the_learned_potential": {"cubic_cell_side_angstrom": 14.017, "positions_angstrom": {"Sb": [[3.06, 13.361, 4.2], [9.169, 0.559, 12.832], [9.814, 7.791, 12.228], [2.096, 10.809, 7.153], [12.383, 3.096, 6.949], [5.007, 1.079, 12.512], [4.283, 7.591, 11.059], [6.149, 2.237, 8.168], [13.949, 7.337, 11.527], [7.407, 8.605, 1.357]], "Si": [[13.982, 11.091, 10.75], [9.284, 8.577, 5.171], [5.087, 11.767, 0.205], [0.092, 2.907, 3.559], [8.445, 7.406, 8.738], [9.865, 12.302, 4.07], [3.148, 3.911, 10.198], [9.19, 0.535, 7.055], [3.504, 4.424, 2.777], [11.639, 0.63, 1.61], [7.873, 6.691, 5.012], [11.338, 5.791, 4.237], [12.77, 13.901, 11.879]], "Te": [[5.436, 1.97, 5.385], [8.917, 10.301, 13.531], [6.389, 12.713, 2.147], [0.832, 13.456, 10.48], [0.664, 9.437, 4.886], [5.371, 5.02, 10.686], [4.849, 9.251, 0.269], [3.319, 7.672, 8.377], [8.717, 0.472, 4.565], [12.715, 0.837, 3.892], [9.842, 2.257, 0.977], [4.279, 4.512, 5.234], [9.055, 4.712, 3.979], [1.563, 5.388, 8.814], [2.294, 6.625, 2.407], [11.768, 11.585, 11.91], [13.646, 0.761, 0.069], [1.115, 3.288, 5.791], [2.028, 6.089, 13.067], [2.781, 12.828, 0.12], [13.429, 3.333, 9.538], [8.0, 6.345, 13.805], [5.449, 4.347, 1.187], [12.263, 5.887, 6.567], [5.752, 10.139, 8.149], [1.752, 11.587, 2.416], [13.612, 9.899, 8.604], [9.834, 5.763, 10.009], [1.248, 13.38, 6.349], [10.733, 12.277, 1.685], [7.039, 8.837, 10.388], [12.82, 4.773, 2.444], [6.158, 12.53, 12.05], [3.831, 11.659, 9.442], [11.361, 13.418, 7.702], [2.124, 2.393, 2.129], [4.47, 11.228, 5.364], [9.934, 9.085, 7.559], [11.15, 1.564, 10.98], [5.693, 1.45, 1.273], [6.869, 6.095, 7.253], [1.37, 9.664, 12.276], [9.374, 2.929, 7.773], [5.876, 7.272, 3.644], [11.747, 11.618, 5.593], [7.2, 13.636, 8.301], [2.339, 7.274, 5.145], [2.018, 3.4, 12.414], [11.17, 8.224, 3.532], [3.507, 1.615, 9.185], [12.187, 7.329, 13.726], [7.391, 2.392, 11.665], [7.985, 10.587, 4.29]]}}, "structure_relaxed_by_dft": {"cubic_cell_side_angstrom": 14.017, "positions_angstrom": {"Sb": [[3.117, 13.02, 4.301], [8.987, 0.556, 12.916], [9.819, 8.048, 12.577], [2.058, 10.247, 7.137], [12.448, 3.054, 7.127], [4.972, 1.376, 12.773], [4.347, 8.211, 10.338], [6.298, 2.623, 8.407], [13.945, 7.331, 11.552], [6.968, 8.651, 1.276]], "Si": [[13.895, 11.071, 10.767], [9.389, 8.512, 5.209], [4.836, 11.601, 13.886], [0.3, 2.917, 3.649], [8.588, 7.601, 8.87], [9.911, 12.282, 4.182], [3.164, 4.232, 10.144], [9.184, 0.608, 7.133], [3.55, 4.465, 2.715], [11.782, 0.571, 1.718], [8.026, 6.561, 5.18], [11.406, 5.693, 4.253], [12.555, 13.775, 11.877]], "Te": [[5.807, 2.406, 5.492], [8.346, 10.652, 13.842], [6.647, 12.218, 1.527], [0.618, 13.484, 10.454], [0.328, 9.214, 5.02], [5.282, 5.425, 10.703], [4.534, 9.088, 13.842], [3.599, 7.502, 7.68], [8.95, 0.544, 4.589], [13.003, 0.809, 3.914], [9.966, 2.171, 1.027], [4.246, 4.644, 5.237], [9.154, 4.631, 3.988], [1.514, 5.661, 8.789], [2.576, 6.796, 2.632], [11.641, 11.41, 11.887], [13.612, 0.578, 14.012], [1.366, 3.131, 5.896], [1.911, 6.136, 13.185], [2.637, 12.748, 0.189], [13.561, 3.454, 9.641], [8.046, 6.422, 13.954], [5.631, 4.21, 1.35], [12.116, 5.848, 6.677], [6.001, 10.481, 7.194], [1.707, 11.414, 2.425], [13.61, 9.828, 8.625], [10.076, 6.267, 10.389], [1.437, 13.051, 6.494], [10.995, 12.182, 1.884], [7.076, 9.165, 10.184], [12.967, 4.725, 2.505], [5.647, 12.796, 11.795], [4.049, 11.191, 9.08], [11.141, 13.256, 8.0], [2.201, 2.459, 2.066], [4.314, 10.502, 4.937], [10.006, 9.227, 7.552], [10.84, 1.314, 10.89], [5.973, 1.384, 1.458], [7.2, 6.042, 7.5], [1.396, 9.703, 12.215], [9.501, 3.004, 7.769], [5.846, 7.02, 4.039], [11.784, 11.757, 5.736], [6.969, 13.911, 8.139], [1.121, 6.637, 5.122], [1.889, 3.598, 12.24], [11.16, 8.104, 3.462], [3.614, 1.939, 9.182], [12.212, 7.293, 13.801], [7.346, 2.606, 11.837], [8.086, 10.464, 4.289]]}}, "run_times": ["a learned potential's quench at 0.5 K/ps in LAMMPS, 4 melts to a run, 4 runs (400 atoms): 5,783 to 5,879 s each on 4 vCPUs (AMD EPYC).", "a learned potential's quench of 6 small cells in LAMMPS (83 atoms): 315 s on 4 vCPUs (AMD EPYC).", "r²SCAN-D3 relaxation, 6 runs (76 to 83 atoms): 145 to 356 s each on 16 vCPUs (AMD EPYC).", "r²SCAN-D3 single point, 6 runs (76 to 83 atoms): 10 to 16 s each on 16 vCPUs (AMD EPYC).", "HSE06 single point, 6 runs (76 to 83 atoms): 30 to 55 s each on 16 vCPUs (AMD EPYC)."]}